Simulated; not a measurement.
{"formula": "Bi2Ge3O9", "space_group": "P6_3/m", "property": "the elastic constants, and the bulk, shear and Young's moduli, in HSE06+D3", "method": {"name": "small strains in HSE06, starting from the crystal as relaxed in HSE06", "program": "dft", "run_in": "HSE06+D3", "by_quantity": ["bulk modulus, elastic constant C₁₁, elastic constant C₁₂, elastic constant C₁₃, elastic constant C₃₃, elastic constant C₄₄, elastic constant C₆₆, isotropic Poisson's ratio, isotropic shear modulus, isotropic Young's modulus: HSE06+D3, on the crystal relaxed again in that"], "in_general": "The crystal is relaxed in HSE06, with D3 dispersion if its ground state is in HSE06+D3 or has layers, chains or molecules, and strained slightly along each independent direction, in its magnetic order. Each cell's atoms are relaxed on a coarse k-mesh, and r²SCAN's change of stress on a fine one corrects for that, except in magnetic, correlated or nearly gapless insulators. The moduli are Hill's means at 0 K. The DFT code relaxes the crystal and each strained cell's atoms, and gives the stresses. Our own scripts combine them and fit the constants."}, "caution": "Some of these results are doubtful; see the notes after them.", "values": {"bulk_modulus_in_HSE06+D3_in_GPa": 53, "shear_modulus_in_HSE06+D3_in_GPa": 36, "Young's_modulus_in_HSE06+D3_in_GPa": 89}, "structure": {"cell": {"a": 7.053, "c": 10.016}, "sites": [["Bi", "4f", "1/3", "2/3", 0.0181], ["Ge", "6h", 0.2888, 0.0721, 0.25], ["O", "6h", 0.0641, 0.8019, 0.25], ["O", "12i", 0.0807, 0.6534, 0.6052]], "relaxed_in": "HSE06", "starting_structure": "a measured one from the Crystallography Open Database"}, "notes_on_the_results": {"notes": ["The DFT code relaxed the crystal again in HSE06+D3, to a volume 4.8% smaller than in HSE06, and strained it in HSE06+D3. Its stresses are corrected for a coarse k-mesh by runs of r²SCAN+rVV10.", "Elastic constants in GPa (atoms relaxed under strains of about 1%, x along a and y in the plane of a and b): C₁₁ = 115, C₁₂ = 17.5, C₁₃ = 33.1, C₃₃ = 81.1, C₄₄ = 31.5.", "A polycrystal, by Hill's mean: bulk modulus 52.9 GPa, shear modulus 36.4 GPa, Young's modulus 88.9 GPa, Poisson's ratio 0.22.", "Held at the hybrid's lattice and not its own, and with its atoms relaxed, r²SCAN+rVV10 gives a bulk modulus of 58.4 GPa and a shear modulus of 36.5 GPa."], "on_the_method": {"caveats": ["The DFT code relaxed the crystal again in HSE06+D3, to a volume 4.8% smaller than in HSE06, and strained it in HSE06+D3. Its stresses are corrected for a coarse k-mesh by runs of r²SCAN+rVV10."]}}, "run_times": {"this_calculation": ["r²SCAN+rVV10 single point, 2 runs (28 atoms): 8 s (18 k-points) and 10 s (48 k-points) on 4 vCPUs (AMD EPYC).", "r²SCAN+rVV10 single point (28 atoms, 108 k-points): 6 s on 16 vCPUs (AMD EPYC).", "r²SCAN+rVV10 relaxation, 2 runs (28 atoms): 7 s (108 k-points, 2 steps) and 15 s (48 k-points, 9 steps) on 16 vCPUs (AMD EPYC).", "HSE06+D3 relaxation (28 atoms, 18 k-points, 7 steps): 65 s on 16 vCPUs (AMD EPYC).", "r²SCAN+rVV10 relaxation in a fixed cell for the elastic constants, 5 runs (28 atoms, 75 k-points): from 13 s to 57 s (both of those: 5 steps) on 16 vCPUs, summing to 2.7 min.", "HSE06+D3 relaxation in a fixed cell for the elastic constants, 4 runs (28 atoms, 2×2×2 k-mesh): from 14 s to 18 s (both of those: 3 steps) on 16 vCPUs, summing to 66 s.", "r²SCAN+rVV10 single point for the elastic constants, 4 runs (28 atoms, 2×2×2 k-mesh): 7 to 10 s each on 4 vCPUs (AMD EPYC), summing to 34 s.", "r²SCAN+rVV10 single point for the elastic constants, 4 runs (28 atoms, 75 k-points): 5 to 11 s each on 16 vCPUs (AMD EPYC), summing to 32 s.", "Together these used 98 vCPU-minutes."]}}